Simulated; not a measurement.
{"formula": "C17H15ClO2", "space_group": "P2_1", "property": "effective masses", "method": {"name": "r²SCAN+rVV10 without spin–orbit coupling or phonons, as the bare bands' conductivity masses, averaged over each edge's carriers at 300 K", "program": "The DFT code and BoltzTraP2 26.3.1"}, "notes": ["A carrier's mass is the harmonic mean over directions.", "The distance to the next band is the least at one k-point, among the states within 0.1 eV of the edge.", "A density-of-states mass gives the effective density of states at 300 K, and can lie under the conductivity mass where a band isn't parabolic.", "Values are capped at 50 mₑ. A heavier mass is only rough, and the interpolation's noise can make it far too light.", "Coordinates of k are in the reciprocal axes of the conventional cell.", "The remaining notes are on the crystal's structure and ground state.", "In a crystal of molecules, the gap in r²SCAN+rVV10 was typically 35 to 45% narrower than by G₀W₀ in our tests."], "structure": {"cell": {"a": 3.848, "b": 9.964, "c": 17.113, "beta": 91.04}, "sites": [["C", "2a", -0.0102, -0.0086, 0.1077], ["C", "2a", 0.0958, 0.5885, 0.8366], ["C", "2a", 0.1009, 0.5124, 0.9699], ["C", "2a", 0.0895, 0.3432, 0.345], ["C", "2a", 0.1845, 0.393, 0.418], ["C", "2a", 0.1691, 0.4172, 0.2792], ["C", "2a", 0.1923, 0.9677, 0.2673], ["C", "2a", 0.2875, 0.7019, 0.8596], ["C", "2a", 0.2873, 0.6265, -0.0055], ["C", "2a", 0.3056, 0.5811, 0.1387], ["C", "2a", 0.3193, 1, 0.3489], ["C", "2a", 0.3558, 0.5153, 0.4264], ["C", "2a", 0.3401, 0.5404, 0.2854], ["C", "2a", 0.3811, 0.7198, 0.9369], ["C", "2a", 0.3956, 0.6506, 0.0744], ["C", "2a", 0.4317, 0.588, 0.3599], ["C", "2a", 0.438, 0.6215, 0.216], ["H", "2a", 0.0435, 0.7481, 0.6606], ["H", "2a", 0.0242, 0.4378, 0.0124], ["H", "2a", 0.0243, 0.8792, 0.2654], ["H", "2a", 0.1285, 0.9013, 0.1248], ["H", "2a", 0.1037, 0.0177, 0.3881], ["H", "2a", 0.0977, 0.3759, 0.2228], ["H", "2a", 0.1244, 0.4981, 0.134], ["H", "2a", 0.3659, 0.7727, 0.8151], ["H", "2a", 0.4098, 0.9503, 0.2286], ["H", "2a", 0.4295, 0.5522, 0.4839], ["H", "2a", 0.4299, 0.2354, 0.9161], ["H", "2a", 0.4315, 0.1827, 0.6355], ["H", "2a", 0.4699, 0.9155, 0.3718], ["H", "2a", 0.4862, 0.0886, 0.3488], ["H", "2a", 0.4675, 0.3072, 0.0459], ["O", "2a", -0.0048, 0.0823, 0.2394], ["O", "2a", 0.371, 0.22, 0.7753], ["Cl", "2a", 0.0818, 0.2988, 0.4997]], "relaxed_in": "r²SCAN+rVV10", "starting_structure": "a measured one from the Crystallography Open Database"}, "values": {"electron_mass_mₑ": 7.0, "electron_masses_by_direction_mₑ": {"along a": 3.2, "along b": 13, "along c": 24}, "electron_density_of_states_mass_mₑ": 4.6, "effective_density_of_conduction_states_at_300_K_per_cm3": 2.5e+20, "conduction_bottom_at": "Γ", "distance_to_the_next_conduction_band_eV": 0.0, "hole_mass_mₑ": 5.7, "hole_masses_by_direction_mₑ": {"along a": 2.5, "along b": 8.0, "along c": "over 50"}, "hole_density_of_states_mass_mₑ": 4.5, "effective_density_of_valence_states_at_300_K_per_cm3": 2.4e+20, "valence_top_at": "zone-boundary point k = (0, 0, 0.5)", "distance_to_the_next_valence_band_eV": 0.0}, "ground_state": {"method": "r²SCAN+rVV10", "program": "dft", "energy_above_hull_meV_per_atom": 201, "magnetic_order": "none"}, "notes_on_the_results": {"notes": ["The valence band comes within 0.02 eV of its top at Γ too.", "Holes, whose edge lies at the zone-boundary point k = (0, 0, 0.5): 2.49 mₑ along a, 8.01 along b and 5300 along c, with a harmonic mean of 5.69. Their band comes within 0.02 eV of that edge at Γ, where the gap counts as direct. Their density-of-states mass, with all bands and valleys, is 4.51 mₑ. At the edge's own wavevector, the next band lies 0.11 eV lower. Among the states within 0.1 eV of the edge, that vertical distance falls to zero."], "on_the_method": {"known_error": "We have no test on crystals of molecules or on bands as narrow as its electrons' and holes', whose masses depend strongly on the functional, and whose real carriers often hop as small polarons."}}, "run_times": {"this_property": ["r²SCAN+rVV10 single point with band energies, 4 runs (70 atoms, 16 k-points): from 31 s (bands at 30 k-points) to 4.1 min (bands at 320 k-points) on 16 vCPUs (Intel Xeon), summing to 7.8 min.", "BoltzTraP2, band interpolation and Boltzmann transport (70 atoms, 4 bands, 78 irreducible k-points): 3 s on 4 vCPUs (AMD EPYC).", "Together these used 2.1 vCPU-hours."]}}